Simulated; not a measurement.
{"formula": "Sr2Bi2O2Se3", "space_group": "C2/m", "property": "vacancy", "of": {"defect": "Se vacancy", "site": ["Se", "4i", 0.3714, 0, 0.2858], "charge": 0}, "method": {"name": "r²SCAN supercell, relaxed in a fixed cell", "program": "dft", "known_error": "In 25 pure metals the vacancy's energy was 0.3 eV from the measured one on average and up to 1.1 eV off, and five vacancies other than O's in compounds with a gap were 0.2 to 1.1 eV too low; no alloy or metallic compound was checked, and of magnetic compounds only two oxides, whose O vacancies were 0.3 and 0.9 eV too high."}, "notes": ["It is in a supercell of 72 atoms that repeats every 12.6 Å.", "In the compound the chemical potential of Se is at most its element's, and wherever it is lower, the vacancy costs less by as much.", "Only the neutral defect was calculated, though in a crystal with a gap a charged one may cost less.", "An element's sites are numbered in the order in which the structure lists them.", "The values leave out spin–orbit coupling.", "The remaining notes are on the crystal's structure and ground state.", "Without spin–orbit coupling, the gap in r²SCAN of a compound of Pb, Bi or Po can be far wider than the real one, as it is in PbTe and Bi₂Te₃.", "With spin–orbit coupling a gap in r²SCAN is usually too narrow, so it needn't be nearer the real one than the gap without."], "structure": {"cell": {"a": 13.566, "b": 4.101, "c": 9.581, "beta": 123.17}, "sites": [["Sr", "4i", 0.1069, 0, 0.3977], ["Bi", "4i", 0.3086, 0, 0.8624], ["O", "4i", 0.3126, 0, 0.6479], ["Se", "2a", 0, 0, 0], ["Se", "4i", 0.3714, 0, 0.2858]], "relaxed_in": "r²SCAN", "starting_structure": "a measured one from the Crystallography Open Database"}, "values": {"formation_energy_with_its_atom_put_in_its_element_eV": 2.34, "the_same_with_no_atom_moved_eV": 2.82, "element_as": "trigonal Se (space group P3_121)", "change_of_net_moment_muB": 0.0}, "ground_state": {"method": "r²SCAN", "program": "dft", "energy_above_hull_meV_per_atom": 0, "magnetic_order": "none"}, "notes_on_the_results": {"notes": ["Of the sites that DFT relaxed, the cheapest is Se2.", "Relaxing moves the nearest atoms: 2 Bi by 0.22 Å inwards; 2 Sr by 0.05 Å outwards. The only distance that shortens by 0.4 Å or more, to under 3.6 Å, is Bi–Bi, from 4.10 to 3.56 Å.", "The crystal's gap in r²SCAN is 1.48 eV, and the vacancy leaves no level deep in it, and no free electrons or holes. Its filled levels lie up to about 0.2 eV above the valence band, so any electrons that it frees lie there or lower.", "A learned potential (PET-OMat) gave DFT its first guesses, and found no other low minimum by pushing the atoms around this vacancy. From the undistorted crystal, DFT reached the same energy. Also relaxed: Se1 from a pushed guess, 0.13 eV higher (its largest move is Bi's 0.40 Å and its shortest new contact is Bi–Bi at 3.40 Å); Se1 from its first guess, 0.31 eV higher (its largest move is Bi's 0.19 Å and its highest filled level lies about 0.4 eV above the valence band).", "The remaining notes are on the crystal's structure and ground state.", "The crystal's relaxation began in space group P2_1/c with 18 atoms in the primitive cell, and ended within 0.03 Å of the higher symmetry of space group C2/m."]}, "run_times": {"this_property": ["The learned potential PET-OMat, relaxations of a supercell with a vacancy (71 atoms, 2 defect positions): 71 s on 16 vCPUs (AMD EPYC).", "r²SCAN relaxation in a fixed cell, 5 runs (4 k-points): from 28 s (71 atoms, 5 steps) to 46 s (71 atoms, 8 steps) on 16 vCPUs (AMD EPYC), summing to 3.1 min.", "r²SCAN single point, 12 runs (71 atoms): from 14 s (4 k-points) to 60 s (4 k-points, spin-polarised) on 16 vCPUs (AMD EPYC), summing to 7.0 min.", "r²SCAN single point, 2 runs (9 atoms): 12 s (32 k-points) and 20 s (96 k-points) on 4 vCPUs (AMD EPYC).", "Together these used 3.1 vCPU-hours.", "Its runs, timed or not, include those on the perfect crystal, but not any shared ones behind its element's energy."]}}